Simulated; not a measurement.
{"formula": "CaAu3Ga2", "space_group": "P6_3/mmc", "property": "plasma frequency and Fermi velocity", "method": {"name": "r²SCAN", "program": "The DFT code and BoltzTraP2 26.3.1", "known_error": "In our tests on 28 metals, its plasma frequencies missed the measured ones by 13% in the median and were mostly too high, most of all in the magnets Fe and FeSn, at 1.7 and 2.6 times the measured."}, "notes": ["BoltzTraP2 interpolated the bands from 1288 irreducible k-points. The sums over the Fermi surface are at 300 K, without spin–orbit coupling. The plasma frequency is Drude's, unscreened. All electrons are taken to have one mean free path λ, which isn't calculated. Correlations that make electrons heavier are left out."], "values": {"plasma_frequency_eV": 6.3, "rms_fermi_velocity_1e5_m_per_s": 10.2, "resistivity_times_mean_free_path_1e-16_ohm_m2": 13.0, "lowest_plasma_frequency_eV": 5.37, "highest_plasma_frequency_eV": 6.72, "resistivity_times_mean_free_path_along_best_axis_1e-16_ohm_m2": 11.7, "resistivity_times_mean_free_path_along_worst_axis_1e-16_ohm_m2": 16.5}, "structure": {"cell": {"a": 4.488, "c": 13.338}, "sites": [["Ca", "2b", 0, 0, 0.25], ["Au", "2a", 0, 0, 0], ["Au", "4f", "1/3", "2/3", 0.1117], ["Ga", "4f", "1/3", "2/3", 0.6011]], "relaxed_in": "r²SCAN", "starting_structure": "a calculated one from the Alexandria database"}, "ground_state": {"method": "r²SCAN", "program": "dft", "energy_above_hull_meV_per_atom": 52, "magnetic_order": "none"}, "notes_on_the_results": {"notes": ["The plasma frequency is 6.72 eV in the ab plane and 5.37 along c, with a root mean square of 6.30. On their own k-mesh, these sums have 0.28 states per eV and atom at the Fermi level.", "The resistivity times λ is 11.7 × 10⁻¹⁶ Ω m² in the ab plane and 16.5 along c, with a harmonic mean of 13.0."]}, "run_times": {"this_property": ["r²SCAN single point with band energies (12 atoms, 243 k-points, bands at 48 k-points): 31 s on 4 vCPUs (Intel Xeon).", "r²SCAN single point with band energies, 9 runs (12 atoms, 243 k-points): from 16 s (bands at 81 k-points) to 42 s (bands at 644 k-points) on 16 vCPUs (Intel Xeon), summing to 5.0 min.", "BoltzTraP2, band interpolation and Boltzmann transport, 5 runs (12 atoms, 8 bands): from 16 s (192 irreducible k-points) to 40 s (1,288 irreducible k-points) on 4 vCPUs (AMD EPYC), summing to 1.9 min.", "Together these used 89 vCPU-minutes."]}}